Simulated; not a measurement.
{"formula": "CoFe2Se4", "space_group": "C2/m", "property": "Bader charges", "method": {"name": "r²SCAN, with Bader's analysis of the density", "program": "our DFT code", "known_error": "In our tests on over 100 crystals, our DFT code's and VASP's mean charges of an element differed by 0.01 e in the median, and by about 0.3 e at most, in perchlorates, where our DFT code's match a calculation with all the electrons."}, "notes": ["A Bader charge is not an oxidation state: in a salt it's usually smaller, and in an alloy it also counts how the atoms share the space.", "Our own script averages the atoms' charges, and gives any maximum of the density on a bond between two like atoms of a non-metal or metalloid to those atoms.", "Electrons between the atoms, as in an electride, count as an atom's unless the density has a maximum there.", "The remaining notes are on the crystal's structure and ground state.", "Without a U, r²SCAN can turn an insulating sulfide or selenide with moments into a metal, as r²SCAN did GaV₄S₈ in our tests, though most such metals had no gap in HSE06 either.", "r²SCAN can give a metal moments that are too large, or that the real one lacks, and can choose the wrong order."], "caution": "The crystal's structure or ground state is in some doubt; see the notes after the results.", "structure": {"cell": {"a": 14.814, "b": 3.374, "c": 7.091, "beta": 128.98}, "sites": [["Co", "2a", 0, 0, 0], ["Fe", "4i", 0.2282, 0, 0.3086], ["Se", "4i", 0.1222, 0, 0.4728], ["Se", "4i", 0.3797, 0, 0.0139]], "relaxed_in": "r²SCAN", "starting_structure": "a calculated one from the Materials Project"}, "values": {"mean_charges_e": {"Co": 0.61, "Fe": 0.86, "Se": -0.58}, "mean_basin_volumes_Å3": {"Co": 11.1, "Fe": 11.2, "Se": 26.1}}, "ground_state": {"method": "r²SCAN", "program": "our DFT code", "energy_above_hull_meV_per_atom": 99, "magnetic_order": "antiferromagnetic", "kind_of_order_is_decided_in_this_method": false}, "notes_on_the_results": {"notes": ["The remaining notes are on the crystal's structure and ground state.", "The crystal's relaxation moved far from the starting structure.", "Another structure of this formula, one from the Materials Project in space group Cm, lies 8 meV per atom below the crystal.", "The magnetic order is undecided, since the lowest states are too close to rank with confidence.", "In its magnetic order, a distortion strains the crystal by up to 0.3% and shifts atoms by up to 0.03 Å, which is averaged out in the structure that is given."]}, "run_times": {"this_property": ["Our DFT code, r²SCAN single point with Bader charges (14 atoms, 384 k-points, spin-polarised): 2.2 min on 16 vCPUs (AMD EPYC)."]}}